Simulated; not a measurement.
{"formula": "C16H12MnN2O4", "space_group": "P-1", "property": "orbital make-up of the electronic states", "method": {"name": "r²SCAN+rVV10, with Löwdin's projections of the states", "program": "our DFT code", "known_error": "In our tests on 61 crystals, our DFT code and VASP agreed within 0.05 eV on a centre and 1 point on a share nine times in ten, but another choice of orbitals often changes a share by 10 to 60% of itself, and typically moves a centre by 0.1 eV, or by 0.3 for an early metal's d and 0.7 for a metal's p."}, "notes": ["Our DFT code projects the states on free atoms' orbitals, made orthogonal by Löwdin's method, and our own script averages over energy, so counts and shares are approximate.", "A shell's centre is the mean energy of the middle 80% of its filled states, over all its element's atoms, and its marks are the means around their 10% and 90% points. Its count includes its share of the bonds, so a formally empty shell has one too.", "What a shell has below the lowest energy that is counted, as in the 2s bands of N, O and F, is left out, so its count can be short.", "Energies are from the valence-band top, and states are counted down to −12 eV. A shell may have gaps between its marks, so its centre is a mean and needn't be a level. Weight in a distant band can pull a mark far out, and the centre too.", "The shares of the highest filled and the lowest empty state are means over any states that are degenerate with them. Those within 0.3 eV can differ, since a flatter band nearby can outweigh that state.", "The rest of the states lies in shells that aren't named, such as most elements' outer s, or in no orbital, as between the atoms. Most metals' empty p shells aren't projected on, so their neighbours' counts and shares take in part of that weight.", "The remaining notes are on the crystal's structure and ground state.", "Without a U, the gap in r²SCAN+rVV10 of a compound with moments on an open d shell can be several times too narrow.", "r²SCAN+rVV10 can choose the wrong magnetic order, or give one to a crystal that really has none."], "structure": {"cell": {"a": 4.914, "b": 7.838, "c": 9.495, "alpha": 69.05, "beta": 79.76, "gamma": 74.23}, "sites": [["N", "2i", 0.0412, 0.8127, 0.8503], ["H", "2i", 0.0746, 0.5218, 0.5915], ["H", "2i", 0.136, 0.7397, 0.3512], ["H", "2i", 0.2514, 0.5176, 0.1716], ["H", "2i", 0.2754, 0.3137, 0.0172], ["H", "2i", 0.3557, 0.9262, 0.7035], ["H", "2i", 0.3944, 0.1827, 0.5214], ["Mn", "1a", 0, 0, 0], ["C", "2i", 0.059, 0.607, 0.6619], ["C", "2i", 0.1216, 0.415, 0.2068], ["C", "2i", 0.1286, 0.3068, 0.1175], ["C", "2i", 0.2203, 0.8297, 0.7248], ["C", "2i", 0.2317, 0.7355, 0.623], ["C", "2i", 0.3385, 0.7696, 0.3529], ["C", "2i", 0.4111, 0.7751, 0.4806], ["C", "2i", 0.5027, 0.8167, 0.2027], ["O", "2i", 0.2487, 0.1601, 0.8092], ["O", "2i", 0.3783, 0.8282, 0.0924]], "relaxed_in": "r²SCAN+rVV10", "starting_structure": "a measured one from the Crystallography Open Database"}, "values": {"filled_shells": {"N 2p": {"electrons_per_atom": 3.3, "centre_eV": -5.16, "lower_mark_eV": -8.9, "upper_mark_eV": -2.8}, "H 1s": {"electrons_per_atom": 0.6, "centre_eV": -7.0, "lower_mark_eV": -9.8, "upper_mark_eV": -4.4}, "Mn 3d": {"electrons_per_atom": 5.2, "centre_eV": -1.7, "lower_mark_eV": -4.4, "upper_mark_eV": -0.1}, "C 2p": {"electrons_per_atom": 2.5, "centre_eV": -6.09, "lower_mark_eV": -9.6, "upper_mark_eV": -2.6}, "O 2p": {"electrons_per_atom": 4.8, "centre_eV": -4.53, "lower_mark_eV": -8.4, "upper_mark_eV": -2.0}}, "shares_within_0.3_eV_of_the_valence_band_top_percent": {"Mn 3d": 61, "O 2p": 18, "N 2p": 8, "C 2p": 6, "H 1s": 1, "the rest": 6}, "shares_within_0.3_eV_of_the_conduction_band_bottom_percent": {"C 2p": 82, "O 2p": 9, "N 2p": 3, "Mn 3d": 1, "H 1s": 1, "the rest": 4}, "shares_of_the_highest_filled_state_percent": {"Mn 3d": 61, "O 2p": 24, "C 2p": 7, "N 2p": 2, "the rest": 5}, "shares_of_the_lowest_empty_state_percent": {"C 2p": 84, "O 2p": 8, "N 2p": 3, "H 1s": 1, "the rest": 5}}, "ground_state": {"method": "r²SCAN+rVV10", "program": "our DFT code", "energy_above_hull_meV_per_atom": 219, "magnetic_order": "antiferromagnetic"}, "notes_on_the_results": {"notes": ["The remaining notes are on the crystal's structure and ground state.", "Its volume ends 5% smaller than in the measured structure from which it began. The calculation leaves out thermal and zero-point expansion."]}, "run_times": {"this_property": ["Our DFT code, r²SCAN+rVV10 single point with density of states (70 atoms, 36 k-points, 392-point k-mesh for the density of states, spin-polarised): 7.2 min on 16 vCPUs (AMD EPYC)."]}}